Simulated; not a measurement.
{"formula": "Li(O2)4", "space_group": "R-3m", "property": "magnetocrystalline anisotropy and orbital moments", "method": {"name": "r²SCAN with spin–orbit coupling, by second variation with a local stand-in for r²SCAN's exchange–correlation kernel in the spins' response", "program": "dft", "known_error": "Our tests hardly cover such a crystal, and so don't give its error."}, "notes": ["These values belong to the calculated collinear order, which may well not be the real one, and another order would have others.", "Orbital moments are means over a site's atoms, within atomic spheres, in second variation, and positive where parallel to the atom's spin.", "The finest k-mesh has 1,200 points, with 71 empty bands and a smearing of 0.05 eV.", "The anisotropy is for 0 K, and includes the dipolar energy. We haven't tested the orbital moments against measurements.", "The remaining notes are on the crystal's structure and ground state.", "r²SCAN can give a metal moments that are too large, or that the real one lacks, and can choose the wrong order."], "caution": "Some of these results are doubtful; see the notes after them.", "structure": {"cell": {"a": 5.764, "c": 11.387}, "sites": [["Li", "3a", 0, 0, 0], ["O", "6c", 0, 0, 0.4472], ["O", "18h", 0.1661, 0.8339, 0.7789]], "relaxed_in": "r²SCAN", "starting_structure": "a calculated one from the Materials Project"}, "values": {"anisotropy_constant_MJ_per_m3": -0.29, "anisotropy_energy_meV_per_magnetic_atom": -0.025, "easy_plane_at_right_angles_to": "c", "direction_is_clear_of_the_known_error": false, "spin_magnetisation_T": 0.32, "orbital_moments_μB": {"spins along c": {"O2": 0.002}, "spins along a": {"O2": 0.001}}}, "ground_state": {"method": "r²SCAN", "program": "dft", "energy_above_hull_meV_per_atom": 56, "magnetic_order": "ferrimagnetic", "kind_of_order_is_decided_in_this_method": false}, "notes_on_the_results": {"notes": ["In the calculated order, spins are parallel out to 1.24 Å, and opposed in all of the O1–O2 pairs at 2.88 Å and in none of the O2–O2 pairs at 2.89 Å. An element's sites are numbered as they come in the structure. The real crystal's pattern can be another.", "These values may be far off, even in sign, since it is an insulator in which O's moment isn't that of a d shell.", "Spin–orbit coupling is added to the collinear state by second variation. In r²SCAN the spin moments within atomic spheres are O2 0.49, O1 −0.53 μB. Without spin–orbit coupling, and on a rough k-mesh, the gap is about 0.4 eV, though the ground state's bands touch or overlap between its points.", "The spins come out lying in the plane at right angles to c. Along c they cost 0.0248 meV per magnetic atom more, so K = −0.291 MJ/m³, to within about 0.002 from the k-points and their smearing. K is less than semilocal functionals usually miss by in an insulator, so which direction is easier isn't settled.", "In meV per magnetic atom, the energy along a less that along c is made of −0.0387 from spin–orbit coupling in second variation and +0.0138 from the dipolar fields of every atom's moment, an anion's too (without a sample's shape). Half the change in each element's spin–orbit energy is Li +0.0000, O −0.0386. That splits what two elements cause together equally between them, and would add up to the first part if second order were exact.", "The anisotropy field 2|K|/M would be 2.29 T, but no field, magnetic hardness or energy product is given as a value, since K's sign isn't settled.", "The remaining notes are on the crystal's structure and ground state.", "The crystal's relaxation began in space group Cm with 9 atoms in the primitive cell, and ended within 0.03 Å of the higher symmetry of space group R-3m.", "The magnetic order is undecided, since the lowest states are too close to rank with confidence.", "The crystal's O₂ or O₃ groups have unpaired electrons, which r²SCAN spreads into a band. The superoxides of K, Rb and Cs are really insulators (Kováčik et al., 2012, arXiv:1206.1423), and this crystal may well be one too."]}, "run_times": {"this_property": ["r²SCAN single point with force-theorem magnetic anisotropy (9 atoms, 150 k-points, spin-polarised): 48 s on 4 vCPUs (AMD EPYC).", "r²SCAN single point with force-theorem magnetic anisotropy (9 atoms, 150 k-points, 1,200-point k-mesh for the non-self-consistent bands, spin-polarised): 93 s on 16 vCPUs (Intel Xeon).", "pymatgen, Ewald sums of magnetic dipoles: 1 s on 4 vCPUs (AMD EPYC).", "Together these used 28 vCPU-minutes."]}}